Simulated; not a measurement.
{"formula": "GaAlP2", "space_group": "I-42d", "property": "point defect", "of": {"defect": "Mg on Ga's site"}, "method": {"name": "DD-RSH-CAM supercell at one k-point, with the atoms held where r²SCAN left them after a search in PBEsol, and corrected for its size", "program": "VASP 6.6.1, with our DFT code for the band gap and the permittivities, and pydefect 0.10.1 for the correction", "known_error": "Four deep acceptors' levels were 0.4 to 1.2 eV deeper than measured."}, "notes": ["Charges from +1 to −1 were calculated, in a supercell of 48 atoms whose images lie 10.2 Å apart. There, at one mean-value k-point, away from Γ, VASP relaxed ten defect structures with PBEsol, and then, with r²SCAN, the best at each charge that the defect held. A relaxation stops, often at its first step in the second functional, once it is predicted to gain under 4 meV more in the first or 8 meV in the second, and that gain is counted. One that runs out of steps may have up to 50 meV left. The size correction (after Kumagai and Oba) uses a static permittivity of 10.4.", "The remaining notes are on the crystal's structure and ground state.", "The gap in r²SCAN is typically 20 to 30% too narrow, by our tests."], "caution": "Some of these results are doubtful; see the notes after them.", "structure": {"cell": {"a": 5.465, "c": 10.935}, "sites": [["Ga", "4a", 0, 0, 0], ["Al", "4b", 0, 0, 0.5], ["P", "8d", 0.2496, 0.25, 0.125]], "relaxed_in": "r²SCAN", "starting_structure": "a calculated one from the Alexandria database"}, "values": {"stable_charges": null, "transition_levels": null}, "ground_state": {"method": "r²SCAN", "program": "our DFT code", "energy_above_hull_meV_per_atom": 4, "magnetic_order": "none"}, "notes_on_the_results": {"notes": ["VASP then ran DD-RSH-CAM on two of the defect's structures and on the perfect cell, with the atoms held. Those are the states that were stable in r²SCAN or might become so, and the hybrid hasn't tested any other charge. The valence-band top is the perfect cell's highest level, moved by r²SCAN's step from its k-point to the true top, and the gap of 2.4 eV is DD-RSH-CAM's by our DFT code. DD-RSH-CAM's share of exact exchange falls from 100% at short range to 12% at long range, which is the inverse of the crystal's electronic permittivity, and is half way between at 0.4 Å.", "Its levels in DD-RSH-CAM aren't settled, since at a charge of 0 a carrier has a wide orbital, which in so small a cell gains up to 0.2 eV too much by exchange with itself.", "Counting from the valence-band top, the study from r²SCAN's energies, in HSE06's gap of 2.3 eV, has (0/−1) shallow, about 0.083 eV from the valence-band top by a hydrogen-like model.", "These further numbers aren't settled. By DD-RSH-CAM's own states, at 0 and −1, (0/−1) lies 0.23 eV above the valence-band top. The energy of so spread a hole depends on the cell. At its one k-point, the perfect crystal's highest filled level lies 0.43 eV below the valence-band top, and the hole gains up to 0.23 eV by exchange with itself.", "Another form of this crystal is 1 meV per atom lower, so this one may be unstable to a distortion that this supercell can't hold."]}, "run_times": {"this_property": ["Our DFT code, r²SCAN DFPT permittivity and Born charges with their ground state (8 atoms, 5×5×5 k-mesh, further k-points of its own for the field's response): 15 s on 16 vCPUs (AMD EPYC).", "Our DFT code, RPA@r²SCAN dielectric matrix at one q-point with its ground state (8 atoms, 4 k-points, 681 empty bands, 150 eV screening cutoff): 12 s on 16 vCPUs (AMD EPYC).", "Our DFT code, DD-RSH-CAM single point (8 atoms, 75 k-points): 23 s on 16 vCPUs (AMD EPYC).", "Our DFT code, DD-RSH-CAM's screened stand-in single point with band energies (8 atoms, 75 k-points, bands at 3 k-points): 42 s on 16 vCPUs (AMD EPYC).", "Our DFT code, r²SCAN single point (8 atoms, 75 k-points): 6 s on 4 vCPUs (AMD EPYC).", "Our DFT code, HSE06 single point with band energies (8 atoms, 75 k-points, bands at 3 k-points): 28 s on 16 vCPUs (AMD EPYC).", "Our DFT code, r²SCAN single point with band energies (8 atoms, 147 k-points, bands at 4 k-points): 9 s on 4 vCPUs (AMD EPYC).", "Our DFT code, r²SCAN DFPT Γ-point phonons, permittivity and Born charges with their ground state (8 atoms, 5×5×5 k-mesh, further k-points of its own for the field's response): 27 s on 16 vCPUs (AMD EPYC).", "pydefect, finite-size charge corrections, 10 runs: 2 to 3 s each on 4 vCPUs (AMD EPYC), summing to 21 s.", "Its runs, timed or not, include those on the perfect crystal, and the semilocal search for the defect's structures."]}}